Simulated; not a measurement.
{"formula": "Fe2NiPt3", "space_group": "Cmmm", "property": "electric field gradients and quadrupole couplings", "method": {"name": "r²SCAN", "program": "our DFT code", "known_error": "These runs use our DFT code's usual PAW data, as the ground state did."}, "notes": ["The gradients are for atoms at rest. Vzz is the tensor's principal value of largest size. A coupling is the size of eQVzz/h, for the isotope's tabulated quadrupole moment Q (Stone, IAEA, INDC(NDS)-0833, 2021). A site's number counts its element's sites in the structure's order.", "Spin–orbit coupling is left out, which can move the gradients at and beside Pt. In our tests it moved some heavy elements' by next to nothing, and Bi's in Bi₂Se₃ by over half.", "The gradients are those of the magnetic state, whose order, uneven filling of the orbitals or slight distortion can give a site a gradient or an asymmetry that the structure's symmetry forbids. Where it makes a site's atoms differ, the largest is given. An NQR line leaves out the hyperfine field of that order, which would split it.", "The remaining notes are on the crystal's structure and ground state.", "r²SCAN puts the magnetic metals Cr, Fe and Co too low in energy beside many of their compounds, so one that has been made can seem unstable, most of all where that element is among its competing phases.", "r²SCAN can give a metal moments that are too large, or that the real one lacks, and can choose the wrong order."], "caution": "Some of these results are doubtful; see the notes after them.", "structure": {"cell": {"a": 3.87, "b": 11.59, "c": 3.659}, "sites": [["Fe", "4i", 0, 0.3365, 0], ["Ni", "2a", 0, 0, 0], ["Pt", "2c", 0.5, 0, 0.5], ["Pt", "4j", 0, 0.1665, 0.5]], "relaxed_in": "r²SCAN", "starting_structure": "a calculated one from the Alexandria database"}, "values": {"sites": {"Fe": {"Vzz_1e21_V_per_m2": 0.66, "asymmetry": 0.54}, "Ni": {"Vzz_1e21_V_per_m2": -0.96, "asymmetry": 0.71, "isotope": "61Ni", "quadrupole_coupling_size_MHz": 3.77, "highest_NQR_line_MHz": 2.04}, "Pt1": {"Vzz_1e21_V_per_m2": 8.34, "asymmetry": 0.24, "Vzz_axis": "along c"}, "Pt2": {"Vzz_1e21_V_per_m2": 8.67, "asymmetry": 0.07, "Vzz_axis": "along c"}}}, "ground_state": {"method": "r²SCAN", "program": "our DFT code", "energy_above_hull_meV_per_atom": 8, "magnetic_order": "ferromagnetic"}, "notes_on_the_results": {"notes": ["By Löwdin's projections in our DFT code, Pt1's d orbitals hold 9.05 electrons, and dxy + dx²−y² − (dxz + dyz)/2 − dz² is −0.06, with z along the axis of Vzz; Pt2's d orbitals hold 9.05 electrons, and dxy + dx²−y² − (dxz + dyz)/2 − dz² is −0.06, with z along the axis of Vzz. These counts move charge from anions to cations, so they compare only between sites with like neighbours, and to about 0.03 electron. A positive imbalance makes Vzz more positive, but uneven p orbitals, which aren't counted, often outweigh it.", "The gradient at Pt1 and Pt2 is what is left of large parts that cancel.", "The gradient at Ni is less sure than the known error says. In our repeats of gradients over 0.3 × 10²¹ V/m² that passed our other checks, our DFT code's and VASP's sizes differed by over a quarter at 17 of 48 sites of Ni, against 4% of the sites of most other elements.", "At Fe and Ni, a coarser mesh of k-points may change the gradient by up to a quarter, or by 0.04 × 10²¹ V/m² where it is small.", "We haven't compared a gradient at Pt1 and Pt2 with measurement, so the known error doesn't cover it."]}, "run_times": {"this_property": ["Our DFT code, r²SCAN single point with electric field gradients (6 atoms, 4,752 k-points, spin-polarised): 2.1 min on 16 vCPUs (Intel Xeon).", "Our DFT code, r²SCAN single point with electric field gradients on a coarser k-mesh as a check (6 atoms, 2,304 k-points, spin-polarised): 3.2 min on 4 vCPUs (Intel Xeon).", "Our DFT code, r²SCAN single point (6 atoms, 1,080 k-points, spin-polarised): 64 s on 4 vCPUs (AMD EPYC).", "Together these used 51 vCPU-minutes."]}}